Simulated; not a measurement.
{"formula": "ZnGaAlO4", "space_group": "Imma", "property": "point defect", "of": {"defect": "interstitial H"}, "method": {"name": "r²SCAN supercell at one k-point, searched from several starting structures in PBEsol, corrected for its size, and set against HSE06's band edges", "program": "VASP 6.6.1, with our DFT code for the band edges and the permittivity, and pydefect 0.10.1 for the correction", "known_error": "Hydrogen's levels were 0.07 eV from measured ones on average in eight semiconductors, though in wide gaps it came out deep where a shallow state is also seen; formation energies were 0.5 eV off for Schottky and Frenkel pairs, nearly all in halides, and a like calculation of neutral oxygen vacancies was 0.8 eV off."}, "notes": ["Charges from +1 to −1 were calculated, in a supercell of 84 atoms whose images lie 10.0 Å apart. There, at one mean-value k-point, away from Γ, VASP relaxed twelve defect structures with PBEsol, and then, with r²SCAN, the best at each charge that the defect held. A relaxation stops, often at its first step in the second functional, once it is predicted to gain under 4 meV more in the first or 8 meV in the second, and that gain is counted. One that runs out of steps may have up to 50 meV left. The size correction (after Kumagai and Oba) uses a static permittivity of 9.4 to 9.7 by axis.", "Only its likeliest places were calculated, so a lower one may have been missed. Only the nearest neighbours are listed, so longer bonds may be left out. HSE06 often makes so wide a gap too narrow, by a few tenths of an eV or, in the widest, by over 2 eV, so levels may lie further from one edge or both than is given, and one just inside the true gap may be missed. The edges' error also passes into the formation energies of charged states, and of those with a shallow or localised carrier.", "The remaining notes are on the crystal's structure and ground state.", "The gap in r²SCAN is typically 20 to 30% too narrow, by our tests."], "values": {"host_band_gap_eV": 5.1, "stable_charges": [1, -1], "transition_levels": [{"charges": "+1/-1", "above_valence_band_eV": 4.29, "below_conduction_band_eV": 0.8}], "formation_energy_with_fermi_level_at_valence_band_top_eV": {"+1": -1.27, "0": 3.5, "-1": 7.32}, "formation_energy_with_fermi_level_in_mid_gap_eV": 1.28, "growth_for_these_energies": {"favours_the_defect": "most", "chemical_potentials_from_elements_at_0_K_eV": {"H": -0.71}, "in_equilibrium_with": ["H₂ gas at 1000 K and 1 bar"]}, "capture_of_a_carrier": {"charge_before": -1, "captures": "hole", "zero_phonon_line_eV": 3.82, "relaxation_energy_eV": 1.04, "mean_phonon_energy_meV": 71, "huang_rhys_factor": 14.7, "classical_barrier_to_nonradiative_capture_eV": 1.85, "emission_peak_if_radiative_eV": 2.78, "emission_width_at_300_K_eV": 0.68}}, "structure": {"cell": {"a": 5.76, "b": 5.835, "c": 8.22}, "sites": [["Zn", "4e", 0, 0.25, 0.6266], ["Ga", "4a", 0, 0, 0], ["Al", "4c", 0.25, 0.25, 0.25], ["O", "8h", 0, 0.0309, 0.2414], ["O", "8i", 0.2298, 0.25, 0.0176]], "relaxed_in": "r²SCAN", "starting_structure": "a calculated one from the Alexandria database"}, "ground_state": {"method": "r²SCAN", "program": "our DFT code", "energy_above_hull_meV_per_atom": 8, "magnetic_order": "none"}, "notes_on_the_results": {"notes": ["Aligned by the mean electrostatic potential, HSE06's valence-band top lies 0.88 eV below r²SCAN's, and its conduction-band bottom 0.29 eV above r²SCAN's, whose gap is 3.93 eV with the supercell's settings. Unless it is said below, a deep level stays put while those edges move, so its depth changes by that edge's shift.", "The level (+1/−1) takes more than one electron at once (negative U), and there the charge 0 lies 0.48 eV higher.", "At a charge of +1, it has 1 O at 0.97 Å. At a charge of −1, it has 2 Zn at 1.63 Å.", "At a charge of −1 the defect can capture a hole from the valence-band top, which frees 3.82 eV. The atoms then move, by 1.9 amu^½ Å in mass-weighted distance, and give 1.04 eV to phonons, so the emission peaks at 2.78 eV. Of that relaxation, 0.37 eV is the correction for the cell's size, mostly for the ions' polarisation beyond it. The motion and its forces are only those within the cell. By the forces that set off that motion, the phonons' mean energy is 71 meV, and so the Huang–Rhys factor is 15. That makes the band 0.64 eV wide at half its height in the cold, and 0.68 eV at 300 K. The two states' parabolas cross 1.9 eV up, which is the classical barrier to capture without light. Any error in HSE06's gap passes into these energies. This capture is at the level (0/−1), 3.82 eV above the valence-band top and 1.28 eV below the conduction-band bottom. That isn't among the levels above, since the state at a charge of 0 misses being stable by 0.48 eV where it comes nearest. In that state, with one unpaired electron and 38% of the atoms' spin on one H, it has 2 Zn at 1.75 Å. Stiff modes rule the phonons' mean energy, so the Huang–Rhys factor is a lower bound. The hole is taken from its band's edge, though by this method it first traps itself in this crystal, by 0.31 eV, which would lower the zero-phonon line by as much. In our tests in GaN, this method's emission peaks were 0.15 to 0.9 eV too low.", "H₂ is taken as no richer than at 1000 K and 1 bar, and all else is at 0 K. Steam and hydrogen's other gaseous compounds are counted only as solids at 0 K, so in a crystal that hydrogen reduces easily the true formation energy is higher. With the Fermi level less than 1.27 eV above the valence-band top its energy is below zero, so it would form until it had pushed the Fermi level back."]}, "run_times": {"this_property": ["Our DFT code, r²SCAN single point (14 atoms, 4×4×4 k-mesh): 5 s on 4 vCPUs (Intel Xeon 6975P-C).", "Our DFT code, HSE06 single point with band energies (14 atoms, 48 k-points, bands at 2 k-points): 25 s on 16 vCPUs (Intel Xeon).", "Our DFT code, r²SCAN single point with band energies (14 atoms, 5×5×5 k-mesh, bands at 4 k-points): 9 s on 4 vCPUs (Intel Xeon 6975P-C).", "Our DFT code, r²SCAN DFPT Γ-point phonons, permittivity and Born charges with their ground state (14 atoms, 4×4×4 k-mesh, further k-points of its own for the field's response): 63 s on 4 vCPUs (Intel Xeon 6975P-C).", "pydefect, finite-size charge corrections, 13 runs: 2 to 3 s each on 4 vCPUs (AMD EPYC), summing to 28 s.", "Its runs, timed or not, include those on the perfect crystal, and any on an element, but not those behind its hull of competing phases."]}}